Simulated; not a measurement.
{"film": "amorphous In–Ga–Zn oxide (In:Ga:Zn = 3:1:2)", "defect": "one H in an oxygen vacancy", "method": "Plane-wave PAW DFT in VASP 6.6.1, with the potentials In_d, Ga_d_GW, Zn, O and H, at 450 eV, in a periodic amorphous cell of about 72 metal atoms, made self-consistent at the one k-point (¼, ¼, ¼). Each run begins with a rough one in PBEsol, which in a charged cell gives a BRMIX warning, as it starts from neutral atoms. Every run is a single point at a structure that r²SCAN relaxed in our DFT code, in a cell that a learned potential had quenched. A defect's structure is a minimum from a search about one site. It needn't be the lowest there, nor its charge the stable one. The cell has one defect for about 100 O, and a uniform background cancels any charge. Its O are matched to the perfect film's by the least movement, which also names any vacant site, and a distance from the defect is from the nearest of that site and its H. r²SCAN and LAK are meta-GGAs, and HSE06 is a screened hybrid. A shift is a core electron's binding energy, as XPS sees it, less its element's mean in the perfect cell. An initial-state shift has no hole, and is that of the depth of r²SCAN's 1s level, for the metals too. A shift with the hole comes from the cost in total energy of taking an electron from one atom's O 1s, In 3d, Ga 2p or Zn 2p shell and out of the cell, while the valence electrons relax, without spin, and the atoms and the other core electrons are held. That cost less the 1s level's depth is set against its mean over eight O, or two atoms of that metal, drawn at random from the perfect cell, and the difference is added to the initial-state shift. A defect's cell is aligned with the perfect one on the levels of the half of the atoms that lie furthest from the defect. The atoms described are any hydroxyl's O, the nearest metal to any H on metal and, where electrons are trapped, the nearby metal or pair of metals whose spheres gain most s electrons in r²SCAN. Beside an H, those must also match the metals that hold the electrons in our DFT code. If that leaves no O or no metal, the most changed one is added, which is that within 4 Å whose 1s level the defect moves most, up or down. In, Ga and Zn count as bonded to O within 2.65, 2.35 and 2.5 Å, and to H within 2.45, 2.2 and 2.25, and H to O within 1.3.", "film's_making": "The film is modelled by 7 cubic, periodic and stoichiometric cells of 168 atoms, with no surface and no hydrogen of their own. A learned potential cooled each from a melt, at 10 K/ps from 1,900 to 700 K, at no pressure. 1 more of this film's cells was dropped for beginning to crystallise. r²SCAN relaxed the cells to zero pressure, though a cube keeps a shear stress of about 1 GPa, and aged them: it put a vacancy (neutral, and +2) or a proton at each O, or a hydride beside each metal atom, relaxed, undid that and relaxed again, and kept any form that was over 0.04 eV lower with no O–O or metal–metal bond. A wider search can still find lower ones. A sputtered or ALD film isn't made so, and its structure may differ.", "known_errors": "An initial-state shift can have the wrong sign beside a defect: in our first 450 or so defects, r²SCAN's hole added 0.4 to 1.0 eV at a hydroxyl, and took 0.3 to 1.0 eV from a metal with trapped electrons, 0.2 ± 0.1 from a hydride's metal and 0.1 ± 0.2 from an O beside a vacancy. Beside a charged defect that was alone, with no free carriers, the shifts would be roughly 0.2 eV higher for each positive charge and lower for each negative one, which can be 100% of them, and that isn't added. The few drawn atoms leave the zero of the shifts with a hole unsure by about 0.04 eV, or 8% of a shift of 0.5 eV. In five defects' cells, a cutoff of 600 eV or four k-points moved r²SCAN's shifts by at most 0.01 eV, or 2% of their mean size. Between gases, such shifts were within about 5% of those of PySCF with all electrons, though each metal had only two or three gases. No larger cell was tried, and no second code has repeated a film.", "lab_check": "Against hydroxyls' measured O 1s shifts in eight crystalline hydroxides and oxyhydroxides, r²SCAN's were 14% (0.16 eV) off on average, mostly too small, which passes our bar of 25%. LAK's and HSE06's were 12% off. In amorphous InGaZnO₄, ZnGa₂O₄ and ZnAl₂O₄, seven separations of O 1s from a metal's line, less the same in that metal's own oxide, were 92% (0.23 eV) off in r²SCAN, which misses that bar, though the sources themselves scatter by 0.1 to 0.3 eV. The shifts of metal–metal bonds in GaSe and InSe had the right sign and were 33% too small, but are too few for a test. No shift at a vacancy or a hydride was checked.", "series": "XPS shifts: single H atoms in oxygen vacancies in amorphous In–Ga–Zn oxide (In:Ga:Zn = 3:1:2)", "cell": {"name": "cell 7, site 112", "atoms_with_no_defect": "In36 Ga12 Zn24 O96", "side_Å": 12.89, "film's_density_g/cm³": 6.19}, "charge": "−1", "hydrogen_is": "H on metal", "metals_about_the_vacant_site_in_the_perfect_film": "In3Ga", "atoms_within_4_Å_of_the_defect_or_described_below,_by_their_numbers_in_this_cell,_xyz_in_Å": "the vacant site: -1.71 -1.65 -2.74; H 167: 0.00 0.00 0.00; Zn 54: -0.54 -2.47 -3.13; Ga 38: -2.58 -1.42 -4.08; In 3: 0.73 1.35 -1.07; In 22: -1.72 -0.70 -0.44; O 137: -0.24 -2.02 -1.21; O 104: 1.48 1.51 0.95; O 93: -0.08 -0.56 2.34; O 88: -1.45 1.31 -1.50; O 75: -2.43 0.57 1.09; Zn 58: -3.02 -4.09 -3.29; O 79: -3.43 0.31 -3.83; O 125: 1.98 0.07 -2.08; O 165: -4.02 -2.65 -4.25; O 101: -0.89 -4.46 -2.98; O 162: -3.84 -0.87 -0.82; Zn 49: -1.89 2.28 0.34; O 154: -3.51 -3.73 -1.48; In 11: 1.92 -0.03 2.38; O 149: -0.35 0.54 -4.49; In 19: 1.98 -1.96 -1.40; O 84: 2.65 -1.51 0.80; O 147: -1.89 -1.46 -5.90; Ga 37: -0.10 -3.21 0.27; O 145: -1.88 -2.65 0.76; O 136: 1.48 -2.25 -3.54; Zn 56: -4.49 0.37 -2.17; In 1: -1.55 0.59 3.07; Zn 48: -4.87 -2.48 -1.21; In 25: -1.76 1.90 -3.52; O 160: -0.45 3.77 0.09; O 109: -1.32 2.68 2.42; In 32: 0.66 3.23 1.98; Ga 36: -0.53 -0.23 -6.16; O 114: 2.14 3.08 -1.06; O 90: 0.67 -3.42 1.91", "about_this_form": ["A wider search in r²SCAN has since found a lower form at this site and charge.", "In r²SCAN this form's highest filled level lies over the conduction edge or within 0.3 eV of it, so in a larger cell the band may take its electrons.", "Its H is bonded as at charge +1, and metals nearby trap the two further electrons. Except in Ga-rich films with no In, such forms nearly always lie over their site's form at +1 in HSE06, even with the Fermi level at the conduction edge."], "atoms": [{"line": "O 1s of atom 93", "is": "the most changed O within 4 Å", "neighbours_(and_how_many_O_each_metal_has)": "Zn at 1.95 Å (4 O), In at 2.01 Å (6 O), In at 2.06 Å (6 O)", "from_the_defect_Å": 2.41, "in_the_perfect_film": "Zn at 2.04 Å (5 O), In at 2.06 Å (6 O), In at 2.13 Å (6 O), Ga at 2.25 Å (5 O)", "moved_from_there_Å": 0.34, "initial-state_shift_in_r²SCAN_eV": -0.98, "of_which_the_change_from_the_perfect_film_eV": -0.53, "shift_with_the_hole_eV": {"r²SCAN": -0.96, "LAK": -1.01, "HSE06": -0.99}}, {"line": "In 3d of atom 3", "is": "the nearest metal to an H on metal", "neighbours": "O at 2.05, 2.16, 2.23 and 2.23 Å; H at 1.87 Å; nearest metal Zn at 3.13 Å", "from_the_defect_Å": 1.87, "in_the_perfect_film": "O at 2.05, 2.12, 2.13, 2.27 and 2.37 Å; nearest metal Zn at 3.16 Å", "moved_from_there_Å": 0.08, "initial-state_shift_in_r²SCAN_eV": 0.17, "of_which_the_change_from_the_perfect_film_eV": -0.16, "shift_with_the_hole_eV": {"r²SCAN": -0.07, "LAK": -0.07, "HSE06": -0.08}}, {"line": "Ga 2p of atom 38", "is": "a metal with a share of the trapped electrons", "neighbours": "O at 1.90, 1.94 and 1.95 Å; nearest metal Zn at 2.49 Å", "from_the_defect_Å": 1.61, "in_the_perfect_film": "O at 1.82, 1.85, 1.87 and 1.89 Å; nearest metal Zn at 2.96 Å", "moved_from_there_Å": 0.3, "s_electrons_gained_in_r²SCAN": 0.12, "initial-state_shift_in_r²SCAN_eV": -0.02, "of_which_the_change_from_the_perfect_film_eV": -0.15, "shift_with_the_hole_eV": {"r²SCAN": -0.49, "LAK": -0.51, "HSE06": -0.56}}, {"line": "Zn 2p of atom 54", "is": "a metal with a share of the trapped electrons", "neighbours": "O at 1.99, 2.03 and 2.07 Å; nearest metal Ga at 2.49 Å", "from_the_defect_Å": 1.48, "in_the_perfect_film": "O at 1.91, 1.94, 1.97 and 2.12 Å; nearest metal In at 2.86 Å", "moved_from_there_Å": 0.52, "s_electrons_gained_in_r²SCAN": 0.06, "initial-state_shift_in_r²SCAN_eV": 0.54, "of_which_the_change_from_the_perfect_film_eV": 0.39, "shift_with_the_hole_eV": {"r²SCAN": -0.05, "LAK": -0.13, "HSE06": -0.09}}], "other_atoms_within_4_Å": {"columns": "the atom (and its neighbours), its distance from the defect in Å, its initial-state shift in r²SCAN, and the change in that from the perfect film, in eV", "rows": ["In 22 (5 O and 1 H, was 6 O) 1.90 -0.10 0.11", "O 137 (In2GaZn, was In3Ga) 2.16 -0.07 0.20", "O 104 (In4) 2.32 -0.39 -0.35", "O 88 (In3Zn) 2.47 -0.15 -0.36", "O 75 (In2Zn2) 2.72 -0.54 -0.07", "Zn 58 (4 O) 2.83 0.27 0.20", "O 79 (InGaZn2) 2.83 0.49 -0.30", "O 125 (In3) 2.87 -0.47 -0.11", "O 165 (InGaZn) 2.93 -0.08 -0.24", "O 101 (GaZn3) 2.94 0.44 0.00", "O 162 (InZn3) 2.98 0.17 0.04", "Zn 49 (5 O) 2.99 -0.12 0.02", "O 154 (GaZn2) 3.02 -0.23 0.15", "In 11 (6 O) 3.05 -0.17 -0.24", "O 149 (In2Ga) 3.11 -0.39 -0.10", "In 19 (6 O) 3.12 -0.03 -0.13", "O 84 (In3Zn) 3.16 -0.14 -0.13", "O 147 (Ga3) 3.16 0.47 -0.46", "Ga 37 (5 O) 3.23 -0.08 -0.04", "O 145 (In2Ga2) 3.34 -0.13 -0.23", "O 136 (In3Zn) 3.34 -0.04 -0.26", "Zn 56 (4 O) 3.48 -0.07 -0.08", "In 1 (6 O) 3.49 -0.41 -0.41", "Zn 48 (3 O) 3.61 0.54 0.11", "In 25 (6 O) 3.63 -0.14 -0.21", "O 160 (In3Zn) 3.80 0.08 0.11", "O 109 (In3Zn) 3.84 -0.41 -0.12", "In 32 (6 O) 3.85 -0.41 -0.12", "Ga 36 (4 O) 3.88 -0.13 -0.13", "O 114 (In4) 3.90 -0.14 -0.07", "O 90 (InGaZn2) 3.97 -0.30 -0.10"]}, "initial-state_shifts_in_r²SCAN_of_the_cell's_95_O": {"mean_change_from_the_perfect_film_of_the_20_within_4_Å_eV": -0.15, "greatest_eV": {"here": 0.82, "at_the_same_sites_in_the_perfect_film": 0.93}, "number_over_+0.8_eV": {"here": 1, "at_the_same_sites_in_the_perfect_film": 1}}, "rough_addition_to_the_shifts_beside_the_defect_if_it_were_alone,_with_no_background_or_free_carriers,_as_a_point_charge_in_the_film's_calculated_static_permittivity_eV": -0.19, "mean_seconds_for_one_hole_on_16_vCPUs,_with_the_last_two_starting_from_r²SCAN's_orbitals": {"the start in PBEsol": 220, "r²SCAN": 430, "LAK": 550, "HSE06": 2362}, "run_times": ["r²SCAN ground state, with core levels and field gradients, in VASP, 2 runs (168 atoms): 441 to 721 s each on 16 vCPUs (AMD EPYC).", "single points with a core hole in r²SCAN, then LAK, then HSE06, in VASP, 4 runs (168 atoms): 2,668 to 4,605 s each on 16 vCPUs (AMD EPYC, Intel Xeon).", "LAK ground state, with core levels and field gradients, in VASP (168 atoms): 830 s on 16 vCPUs (Intel Xeon).", "HSE06 ground state, with core levels and field gradients, in VASP (168 atoms): 2,717 s on 16 vCPUs (AMD EPYC)."]}